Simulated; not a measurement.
{"formula": "Pb2VO2(SeO3)2Cl", "space_group": "P2_1", "property": "the band gap in LAK, TASK, mTASK or HLE17, semilocal stand-ins for a hybrid", "method": {"name": "a meta-GGA made for gaps, starting from the crystal as relaxed in r²SCAN", "program": "VASP 6.6.1", "settings": {"functional": "mTASK"}, "run_in": "mTASK", "in_general": "Each meta-GGA is self-consistent on the ground state's structure and magnetic order, without spin–orbit coupling. Against measured gaps, our mean signed errors for s–p semiconductors and for insulators over 4.5 eV were: TASK +0.1 and −0.5 eV, mTASK +0.4 and +0.5, LAK −0.2 and −2.4, HLE17 −0.3 and −1.7, and r²SCAN −0.6 and −2.5. All were low for oxides with empty d shells, and TASK averaged −0.7 in oxides and fluorides. VASP gives the levels, and our own scripts find the band edges. Any check in GPAW calls Libxc through a wrapper of our own for LAK and HLE17, and makes some of its PAW files afresh.", "caveats": ["With Tl, Pb or Bi, mTASK's gaps lay 1.0 eV over the measured ones on average in our six tests, partly for want of spin–orbit coupling."]}, "notes": ["With Tl, Pb or Bi, mTASK's gaps lay 1.0 eV over the measured ones on average in our six tests, partly for want of spin–orbit coupling."], "values": {"band_gap_in_mTASK_in_eV": 2.0, "excess_of_the_least_direct_gap_over_the_band_gap_in_mTASK_in_eV": 0.05}, "structure": {"cell": {"a": 8.404, "b": 5.297, "c": 10.774, "beta": 112.11}, "sites": [["Pb", "2a", 0.1771, 0, 0.1862], ["Pb", "2a", 0.2982, 0.4585, 0.5028], ["V", "2a", 0.3517, 0.4724, 0.94], ["Se", "2a", 0.1265, 0.963, 0.8052], ["Se", "2a", 0.4897, 0.4534, 0.2737], ["Cl", "2a", 0.1212, 0.9408, 0.4424], ["O", "2a", 0.0864, 0.4136, 0.2555], ["O", "2a", 0.1352, 0.2333, 0.8939], ["O", "2a", 0.1843, 0.7366, 0.934], ["O", "2a", 0.3268, 0.3848, 0.127], ["O", "2a", 0.3341, 0.5108, 0.7862], ["O", "2a", 0.4188, 0.709, 0.334], ["O", "2a", 0.4409, 0.2278, 0.3698], ["O", "2a", 0.4734, 0.1547, 0.969]], "relaxed_in": "r²SCAN", "starting_structure": "a measured one from the Crystallography Open Database"}, "notes_on_the_results": {"notes": ["Band gap in mTASK, by VASP, on the structure that r²SCAN gave: 2.00 eV, indirect, from a point near k = (0, 0.31, 0.5) to Γ. The least direct gap is 2.05 eV, at the zone-boundary point k = (0, 0, 0.5). Here k is in the reciprocal axes of the conventional cell.", "Band gap in r²SCAN itself, by our DFT code in the ground state: 1.60 eV, indirect, from a point near k = (0, 0.36, 0.5) to Γ."]}, "run_times": {"this_calculation": ["VASP, mTASK ground state and band-edge search (28 atoms, 24 k-points): 22 min on 16 vCPUs (Intel Xeon)."]}}